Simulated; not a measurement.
{"formula": "BaF", "space_group": "R-3m", "property": "electric field gradients and quadrupole couplings", "method": {"name": "r²SCAN", "program": "dft", "known_error": "In our tests on 74 crystals, 83 quadrupole couplings of various elements lay typically 10% from the measured ones, and within 25% four times in five, though small ones can be far off."}, "notes": ["The gradients are for atoms at rest. Vzz is the tensor's principal value of largest size. A coupling is the size of eQVzz/h, for the isotope's tabulated quadrupole moment Q (Stone, IAEA, INDC(NDS)-0833, 2021). A site's number counts its element's sites in the structure's order."], "caution": "Some of these results are doubtful; see the notes after them.", "structure": {"cell": {"a": 4.479, "c": 20.911}, "sites": [["Ba", "3a", 0, 0, 0], ["Ba", "3b", 0, 0, 0.5], ["F", "6c", 0, 0, 0.1256]], "relaxed_in": "r²SCAN", "starting_structure": "a calculated one from the Alexandria database"}, "values": {"sites": {"Ba1": {"Vzz_1e21_V_per_m2": -13.3, "asymmetry": 0.0, "Vzz_axis": "along c (towards a neighbouring F)", "isotope": "137Ba", "quadrupole_coupling_size_MHz": 76.0, "highest_NQR_line_MHz": 38.0}, "Ba2": {"Vzz_1e21_V_per_m2": 18.0, "asymmetry": 0.0, "Vzz_axis": "along c", "isotope": "137Ba", "quadrupole_coupling_size_MHz": 103, "highest_NQR_line_MHz": 51.3}, "F": {"Vzz_1e21_V_per_m2": -0.65, "asymmetry": 0.0}}}, "ground_state": {"method": "r²SCAN", "program": "dft", "energy_above_hull_meV_per_atom": 90, "magnetic_order": "none"}, "notes_on_the_results": {"notes": ["At F, a coarser mesh of k-points may change the gradient by up to a quarter, or by 0.04 × 10²¹ V/m² where it is small."]}, "run_times": {"this_property": ["r²SCAN single point with electric field gradients, 2 runs (4 atoms): 6 s (4,000 k-points) and 10 s (8,788 k-points) on 16 vCPUs (AMD EPYC)."]}}